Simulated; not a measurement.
{"title": "Cl₂ breaking its Cl–Cl bond, on bare tetragonal W₂N(001), of the β-Mo₂N type", "sort": "an etchant's dissociation", "process": "chemical etching, by neutral molecules or atoms in a vacuum, with no ions, light or solvent", "equation": "the surface + Cl₂(g) → Cl (on 1 W) + Cl (on 2 W)", "notation": "A star marks an atom that is bound to the rest of the solid, a dot a dangling bond, and (g) one molecule or atom in the gas.", "surface": "bare tetragonal W₂N(001), of the β-Mo₂N type.", "molecules": ["Cl₂, chlorine"], "series": [{"series": "A molecule breaks one of its bonds on a bare surface (the surface: bare tetragonal W₂N(001), of the β-Mo₂N type)", "what_changes": "the etchant", "here": "Cl₂"}, {"series": "A molecule breaks one of its bonds on a bare surface (the etchant: Cl₂)", "what_changes": "the surface and its site", "here": "bare tetragonal W₂N(001), of the β-Mo₂N type"}], "method": {"slab": "The slab was cut from the bulk crystal, with 4 atomic layers. The lowest 2 are held at the bulk's places. The best arrangements from annealing with the learned potential PET-MAD-S were at most 0.01 eV lower in DFT. For this record DFT relaxed all but the 48 held atoms of the slab's 96 (W₆₄N₃₂), in a periodic cell of 12.10 by 12.10 Å at 90° (1.46 nm²) that is 22.5 Å high.", "dft": "Plane-wave PAW DFT, with a cutoff of 510 eV (around which the plane waves fade out), a 3×3 mesh of k-points centred on Γ, Gaussian smearing of 0.2 eV and a dipole correction. Each gas is one molecule in a box, at the same cutoff. Structures were converged on r²SCAN+rVV10's own forces, to 0.03 eV/Å unless a doubt says otherwise, by our optimiser, in which a learned potential only chooses the next point. Each energy is then a single point with a search for lower electronic states, magnetic ones included. The values in rev-vdW-DF2 and RPBE are such single points on r²SCAN+rVV10's structures, and not those methods' own minima or saddles. RPBE has no dispersion term, so can put a state that dispersion binds, as it does a large adsorbed molecule, far too high.", "search": "Paths were searched with the potential PET-MAD (PET-MAD-S 1.6, learned from r²SCAN without spin), with D3(BJ) added. From 6 choices of reacting atoms it relaxed 80 poses with the bonds half made, tried to climb from 16 of them to saddles, and drove the bonds from 10 other starts, and found 10 paths, repeats included. The choices were of these sorts: with only Cl drawn to W; with Cl drawn to W and Cl to N; with Cl drawn to W and Cl to W. One of the lowest paths was then tried in DFT. A lower path, or another reaction altogether, may exist. Any barrier between the gas and the path's start wasn't searched for in DFT. Beside those counts, a second search from 40 new starts, with another learned potential, offered DFT no further path. The lowest product was sought from poses of the whole gas, and then by 352 relaxations in another learned potential, with the fragments set down at random sites or as in like cases' products. DFT relaxed 4 of the forms that those searches gave. The times that are listed leave out those searches' runs on the potentials.", "zero_point_terms": "They are harmonic, from the vibrations of 10 atoms at and around the reacting bonds, with all the others held.", "warnings": "The optimiser's points go through the program's interface for dynamics, which can warn of a trajectory's energy whenever the search jumps to an unrelated structure. A real change of electronic state at a given structure shows against its single point, and is then listed as a doubt."}, "known_errors": ["This sort of step hasn't been checked against measurements. Where 17 saddles from the same search were set against experiments, mostly for small molecules on silicon and metals, r²SCAN+rVV10's energy from the gas was off by 0.38 eV on average (70% of their mean size), and too low in 16. In a related check of 14 measured bonds of H, O, Cl and I atoms to metals, r²SCAN+rVV10 overbound by a mean 12% (28% in the four with a halogen), where RPBE erred by 5%.", "In a random 44 steps with a whole barrier, a harder search from another seed moved that by a mean 0.04 eV (3%), and lowered no highest saddle by over 0.05 eV, but in two it found only a barrier 0.3 or 0.5 eV (5 or 48%) higher. Of eight with a partial or stray path, it lowered one by 1.05 eV (75% of those barriers' mean). Of 11 with no barrier, it gave a saddle in one. ", "Energies are electronic ones, extrapolated to no smearing, with no zero-point, thermal or entropy terms and no spin–orbit coupling. They hold for this slab and coverage, and the slab's size wasn't varied for this case."], "doubts": ["This ordered crystal is a model of the cubic phase, whose N atoms are disordered."], "reacting_bonds": {"mechanism_searched": "One Cl–Cl bond parts. The halves were drawn towards open atoms of the surface, but are free to end anywhere, or to part further.", "site_and_mechanism": "with Cl drawn to W and Cl to N", "bonds_to_break": ["Cl97–Cl98"], "pairs_that_the_search_drew_together": ["W89–Cl97", "N84–Cl98"]}, "outcome": "No barrier was found along this path. DFT followed it downhill to the reacted state. It starts 1.16 eV below the reactants apart, with the gas's nearest atom 3.6 Å from one of the surface's. The lowest product found is 2 Cl (each on 2 W).", "values": [{"quantity": "barrier from the path's start to its end", "definition": "No saddle was found, in r²SCAN+rVV10. The other methods didn't test that.", "eV": {"r²SCAN+rVV10": 0.0}}, {"quantity": "reaction energy", "definition": "The energy of the path's end less that of the reactants apart. It's negative where the step releases energy. The product is the minimum in which this path ends, and may not be the lowest.", "eV": {"r²SCAN+rVV10": -6.34, "rev-vdW-DF2": -5.64, "RPBE": -4.89}, "agreement": "The slab's 2 methods with dispersion agree on the sign, and span 0.70 eV, or 11% of r²SCAN+rVV10's value. RPBE, without dispersion, has the same sign as r²SCAN+rVV10.", "zero_point_term_to_add_eV": {"r²SCAN+rVV10": 0.05}}, {"quantity": "reaction energy to the lowest product found", "definition": "The energy of the same bond's splitting, to the lowest product of a separate search over sites and conformers, which a learned potential proposed and DFT relaxed. No path to that product was calculated. This case's series take this value. In it Cl97 is bonded to W94 and W73; Cl98 is bonded to W91 and W78.", "eV": {"r²SCAN+rVV10": -6.43, "rev-vdW-DF2": -5.73, "RPBE": -4.86}, "agreement": "The slab's 2 methods with dispersion agree on the sign, and span 0.70 eV, or 11% of r²SCAN+rVV10's value. RPBE, without dispersion, has the same sign as r²SCAN+rVV10."}], "notes": ["In rev-vdW-DF2 the atoms' moments differ much from r²SCAN+rVV10's in the surface before the step and the path's end.", "In RPBE the atoms' moments differ much from r²SCAN+rVV10's in the surface before the step and the path's end."], "states": {"about": "All of these are r²SCAN+rVV10's, unless a key names another method. An atom's number is its place in the cell, and a bonded neighbour is any atom within about 1.3 times the sum of the covalent radii, which at a saddle can be a mere contact. Energies count from the surface before the step, with any arriving gas far away. Atoms' moments are Hirshfeld's. Where a molecule has no bound empty level, its LUMO is a state of its box. A d band's centre is taken from 10 eV below the Fermi level to 5 eV above. The dipole is the whole cell's, and is positive where its positive end is on top.", "in_order": [{"state": "the surface before the step", "is": "a minimum", "bonded_neighbours_Å": {"N84": "W96 2.16, W89 2.16, W75 2.17, W80 2.17, W51 2.21", "W89": "N60 2.01, N85 2.15, N84 2.16"}, "bader_charges_e": {"N84": -1.61, "W89": 1.0}, "moments_muB": {"cell": 0.0, "N84": 0.0, "W89": 0.01}, "work_function_eV": 3.89, "d_band_centres_from_the_fermi_level_eV": {"W89": -0.7}, "cell's_moment_by_method_muB": {"r²SCAN+rVV10": 0.0, "rev-vdW-DF2": 0.0, "RPBE": 0.0}, "dipole_e_Å": 0.44}, {"state": "the arriving gas", "is": "a molecule of Cl₂", "lengths_Å": {"Cl97–Cl98": 1.99}, "bonded_neighbours_Å": {"Cl97": "Cl98 1.99", "Cl98": "Cl97 1.99"}, "bader_charges_e": {"Cl97": 0.0, "Cl98": 0.0}, "homo_lumo_gap_eV": {"r²SCAN+rVV10": 3.47}}, {"state": "the path's start", "is": "no minimum, but the point from which DFT's free relaxation began, as the potential's search placed it", "energy_eV": -1.16, "lengths_Å": {"Cl97–Cl98": 2.64, "W89–Cl97": 3.64, "N84–Cl98": 3.75}}, {"state": "the path's end", "is": "a minimum", "energy_eV": -6.34, "lengths_Å": {"Cl97–Cl98": 3.87, "W89–Cl97": 2.35, "N84–Cl98": 2.89}, "bonded_neighbours_Å": {"N84": "W51 2.07, W75 2.08, W80 2.12, W96 2.28, W89 2.28", "W89": "N85 2.10, N60 2.10, N84 2.28, Cl97 2.35", "Cl97": "W89 2.35", "Cl98": "W96 2.52, W80 2.61"}, "bader_charges_e": {"N84": -1.56, "W89": 1.25, "Cl97": -0.63, "Cl98": -0.63, "sum over the atoms from the gas": -1.26}, "moments_muB": {"cell": -0.01, "N84": 0.0, "W89": 0.01, "Cl97": 0.0, "Cl98": 0.0}, "work_function_eV": 4.28, "dipole_e_Å": 0.13, "other_bonds_since_the_reactants": "W80–Cl98 and W96–Cl98 formed"}]}, "structures": {"about": "Positions in Å of the reacting groups and the atoms that hold them, with the vacuum along +z. The minima and saddles are r²SCAN+rVV10's. The slab is periodic in its plane, so two bonded atoms may be printed a cell apart.", "the path's start": "W51 3.02 9.09 10.16; N60 4.54 10.59 10.10; W75 4.54 7.55 11.99; W80 1.52 10.57 12.05; N84 3.04 9.06 12.35; N85 6.06 12.10 12.37; W89 4.57 10.57 12.15; W96 1.52 7.54 12.09; Cl97 4.70 10.21 15.77; Cl98 2.06 10.11 15.82", "the path's end": "W51 3.03 9.09 9.96; N60 4.51 10.58 10.07; W75 4.52 7.57 11.93; W80 1.49 10.47 11.97; N84 3.08 9.06 12.03; N85 6.13 12.18 12.36; W89 4.68 10.68 12.16; W96 1.38 7.54 12.12; Cl97 4.74 10.25 14.47; Cl98 1.08 9.04 14.12"}, "run_times": ["search for the step's paths with the learned potential PET-MAD and D3(BJ) (98 atoms): 614 s on 16 vCPUs (AMD EPYC).", "starts for a second search with the learned potential PET-MAD and D3(BJ) (98 atoms): 275 s on 8 vCPUs (AMD EPYC).", "searches for saddles and their ends with a learned potential, and not DFT (98 atoms): 26 s on one shared H100.", "r²SCAN+rVV10 relaxation, with the learned potential PET-MAD choosing the steps (96 atoms): 305 s on 16 vCPUs (Intel Xeon 6975P-C).", "r²SCAN+rVV10 single point, with a search for lower electronic states (96 atoms): 2,916 s on 16 vCPUs (AMD EPYC).", "r²SCAN+rVV10 relaxation of a molecule in the DFT code, with the learned potential PET-MAD choosing the steps (2 atoms): 10 s on 8 vCPUs (AMD EPYC).", "r²SCAN+rVV10 single point of a molecule in the DFT code, with a search for lower electronic states (2 atoms): 13 s on 8 vCPUs (AMD EPYC).", "r²SCAN+rVV10 search for saddles and their ends in the DFT code, with the learned potential PET-MAD choosing the steps (98 atoms): 2,945 s on 32 vCPUs (AMD EPYC).", "r²SCAN+rVV10 single point, with a search for lower electronic states, 6 runs (98 atoms): 1,916 to 2,795 s each on 32 vCPUs (AMD EPYC 9755, Intel Xeon, Intel Xeon 6975P-C).", "r²SCAN+rVV10 relaxation, with the learned potential PET-MAD choosing the steps, 4 runs (98 atoms): 1,632 to 6,645 s each on 32 vCPUs (AMD EPYC 9755, Intel Xeon 6975P-C).", "rev-vdW-DF2 single point, with a search for lower electronic states, 3 runs (96 to 98 atoms): 365 to 1,423 s each on 32 vCPUs (AMD EPYC, Intel Xeon, Intel Xeon 6975P-C).", "RPBE single point, with a search for lower electronic states, 3 runs (96 to 98 atoms): 340 to 990 s each on 32 vCPUs (AMD EPYC, Intel Xeon, Intel Xeon 6975P-C).", "rev-vdW-DF2 single point of a molecule in the DFT code, with a search for lower electronic states (2 atoms): 9 s on 8 vCPUs (AMD EPYC).", "RPBE single point of a molecule in the DFT code, with a search for lower electronic states (2 atoms): 5 s on 8 vCPUs (AMD EPYC).", "r²SCAN+rVV10 force constants by finite differences in the DFT code (98 atoms): 3,938 s on 32 vCPUs (AMD EPYC).", "r²SCAN+rVV10 force constants by finite differences in the DFT code (2 atoms): 23 s on 8 vCPUs (AMD EPYC).", "r²SCAN+rVV10 force constants by finite differences in the DFT code (96 atoms): 2,044 s on 16 vCPUs (AMD EPYC)."]}